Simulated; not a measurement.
{"formula": "SrFe2C2", "space_group": "I4/mmm", "property": "plasma frequency and Fermi velocity", "method": {"name": "r²SCAN", "program": "The DFT code and BoltzTraP2 26.3.1", "known_error": "In our tests on 28 metals, its plasma frequencies missed the measured ones by 13% in the median and were mostly too high, most of all in the magnets Fe and FeSn, at 1.7 and 2.6 times the measured."}, "notes": ["BoltzTraP2 interpolated the bands from 712 irreducible k-points. The sums over the Fermi surface are at 300 K, without spin–orbit coupling. The plasma frequency is Drude's, unscreened. All electrons are taken to have one mean free path λ, which isn't calculated. Correlations that make electrons heavier are left out.", "These are the figures of the magnetic order that is given, and can change much with that order.", "The remaining notes are on the crystal's structure and ground state.", "r²SCAN puts the magnetic metals Cr, Fe and Co too low in energy beside many of their compounds, so one that has been made can seem unstable, most of all where that element is among its competing phases.", "r²SCAN can give a metal moments that are too large, or that the real one lacks, and can choose the wrong order."], "caution": "Some of these results are doubtful; see the notes after them.", "structure": {"cell": {"a": 3.527, "c": 10.436}, "sites": [["Sr", "2a", 0, 0, 0], ["Fe", "4d", 0, 0.5, 0.25], ["C", "4e", 0, 0, 0.323]], "relaxed_in": "r²SCAN", "starting_structure": "a calculated one, made by putting other elements into a structure from the Materials Project or the Crystallography Open Database and relaxing it with the learned potential PET-OMat"}, "values": {"plasma_frequency_eV": 1.43, "rms_fermi_velocity_1e5_m_per_s": 2.21, "resistivity_times_mean_free_path_1e-16_ohm_m2": 56.8, "lowest_plasma_frequency_eV": 0.92, "highest_plasma_frequency_eV": 1.62, "resistivity_times_mean_free_path_along_best_axis_1e-16_ohm_m2": 45.3, "resistivity_times_mean_free_path_along_worst_axis_1e-16_ohm_m2": 115}, "ground_state": {"method": "r²SCAN", "program": "dft", "energy_above_hull_meV_per_atom": 142, "magnetic_order": "antiferromagnetic"}, "notes_on_the_results": {"notes": ["The plasma frequency is 1.62 eV in the ab plane and 0.92 along c, with a root mean square of 1.43. On their own k-mesh, these sums have 0.21 states per eV and atom at the Fermi level.", "The resistivity times λ is 45.3 × 10⁻¹⁶ Ω m² in the ab plane and 115 along c, with a harmonic mean of 56.8.", "In this method it has few carriers, whose number rests on a slight overlap of the bands, so these figures are only rough."]}, "run_times": {"this_property": ["r²SCAN single point with band energies (5 atoms, 1,600 k-points, bands at 108 k-points, spin-polarised): 36 s on 4 vCPUs (AMD EPYC).", "r²SCAN single point with band energies, 4 runs (5 atoms, 1,600 k-points, spin-polarised): from 12 s (bands at 320 k-points) to 28 s (bands at 712 k-points) on 16 vCPUs (AMD EPYC), summing to 74 s.", "BoltzTraP2, band interpolation and Boltzmann transport, 3 runs (5 atoms): from 4 s (10 bands, 108 irreducible k-points) to 9 s (12 bands, 712 irreducible k-points) on 4 vCPUs (AMD EPYC), summing to 19 s.", "Together these used 23 vCPU-minutes."]}}